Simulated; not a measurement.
{"formula": "LaNiOs", "space_group": "Imma", "property": "orbital make-up of the electronic states", "method": {"name": "r²SCAN, with Löwdin's projections of the states", "program": "our DFT code", "known_error": "In our tests on 61 crystals, our DFT code and VASP agreed within 0.05 eV on a centre and 1 point on a share nine times in ten, but another choice of orbitals often changes a share by 10 to 60% of itself, and typically moves a centre by 0.1 eV, or by 0.3 for an early metal's d and 0.7 for a metal's p."}, "notes": ["Our DFT code projects the states on free atoms' orbitals, made orthogonal by Löwdin's method, and our own script averages over energy, so counts and shares are approximate.", "A shell's centre is the mean energy of the middle 80% of its filled states, over all its element's atoms, and its marks are the means around their 10% and 90% points. Its count includes its share of the bonds, so a formally empty shell has one too.", "Energies are from the Fermi level, and states are counted down to −12 eV, or −17 for La 5d. A shell may have gaps between its marks, so its centre is a mean and needn't be a level. Weight in a distant band can pull a mark far out, and the centre too.", "Densities of states are of both spins, and are converged to about 5%, except beside narrow peaks and in dips. Those at the Fermi level are averaged over about 0.1 eV, so beside a steep edge they take in its tail.", "The rest of the states lies in shells that aren't named, such as most elements' outer s, or in no orbital, as between the atoms. Most metals' empty p shells aren't projected on, so their neighbours' counts and shares take in part of that weight.", "The d shell of La is wide enough to take in part of the neighbours' states, so its weight in the filled states and at the Fermi level can be too high.", "The f shell of La is empty in the free atom, so its count is mixed in from other states, and its weight in the filled states and at the Fermi level depends much on the projection.", "These states are calculated without spin–orbit coupling, which would split Os 5d."], "caution": "The crystal's structure or ground state is in some doubt; see the notes after the results.", "values": {"filled_shells": {"La 5d": {"electrons_per_atom": 2.4, "centre_eV": -2.75, "lower_mark_eV": -5.2, "upper_mark_eV": -0.7}, "La 4f": {"electrons_per_atom": 0.3, "centre_eV": -1.81, "lower_mark_eV": -3.7, "upper_mark_eV": -0.4}, "Ni 3d": {"electrons_per_atom": 8.8, "centre_eV": -1.76, "lower_mark_eV": -3.0, "upper_mark_eV": -0.7}, "Os 5d": {"electrons_per_atom": 7.0, "centre_eV": -2.61, "lower_mark_eV": -4.6, "upper_mark_eV": -0.7}}, "states_at_the_fermi_level_per_eV_per_atom": 0.66, "mean_states_per_eV_per_atom_in_ranges_from_the_fermi_level": {"−1.5 to 0 eV": 1.4, "−0.3 to 0 eV": 0.73, "0 to 0.3 eV": 0.6, "0 to 1.5 eV": 0.69}, "shares_at_the_fermi_level_percent": {"Ni 3d": 34, "Os 5d": 33, "La 5d": 19, "La 4f": 3, "the rest": 12}, "states_at_the_fermi_level_per_eV_per_atom_of_its_element": {"La 5d": 0.37, "La 4f": 0.061, "Ni 3d": 0.67, "Os 5d": 0.64}}, "structure": {"cell": {"a": 5.035, "b": 5.472, "c": 7.792}, "sites": [["La", "4e", 0, 0.25, 0.62], ["Ni", "4a", 0, 0, 0], ["Os", "4c", 0.25, 0.25, 0.25]], "relaxed_in": "r²SCAN", "starting_structure": "a calculated one from the Open Quantum Materials Database"}, "ground_state": {"method": "r²SCAN", "program": "our DFT code", "energy_above_hull_meV_per_atom": 0, "magnetic_order": "ferromagnetic", "kind_of_order_is_decided_in_this_method": false}, "notes_on_the_results": {"notes": ["Within 1.5 eV of the Fermi level the density of states, per eV and atom and averaged over about 0.1 eV, is highest (2.21) at −1.35 eV. Within 1.5 eV of the Fermi level it is lowest (0.47) at +0.40 eV.", "The remaining notes are on the crystal's structure and ground state.", "The magnetic order is undecided, since the lowest states are too close to rank with confidence. DFT often gives a metal weak moments that the real one lacks, so this one's may not be real."]}, "run_times": {"this_property": ["Our DFT code, r²SCAN single point with density of states (6 atoms, 10×10×10 k-mesh, 18×18×18 k-mesh for the density of states, spin-polarised): 2.0 min on 16 vCPUs (Intel Xeon)."]}}